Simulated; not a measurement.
{"formula": "Ti5Ge", "space_group": "Cmmm", "property": "surface energy and work function", "of": {"face": "(1 1 0)", "termination": "half a plane of Ge, with Ti at 0.61 Å beneath it as cut"}, "method": {"name": "r²SCAN on a slab", "program": "dft", "known_error": "In our r²SCAN tests on four faces of Fe and Ni, work functions were 0.25 to 1.0 eV too low, and Fe's mean surface energy matched measurement; other magnets' are untested."}, "notes": ["The slab was started in the crystal's magnetic order, and no other was tried at the face.", "The surface stress is rough: in our test on one face of a metal, it went from 0.8 to 1.9 N/m with the mesh and the thickness.", "The moments are sizes, for each element's outermost atoms, however deep those lie. Each is within a sphere whose radius is about 0.4 of its atom's shortest bond, so a change in that bond at the face changes the value by that alone.", "The cut leaves half of one plane on each side, and a face that ends in a whole plane can have very different values.", "The cut breaks 30.4 Ti–Ti (2.75 to 3.05 Å) and 22.8 Ti–Ge (2.75 to 2.96 Å) bonds per nm², for the two new faces together.", "The slab is bare and stoichiometric. A learned potential (PET-OMat) chose its cut and starting positions, from which r²SCAN relaxed it. A reconstruction may have been missed, and no other thickness was tried."], "caution": "The crystal's structure or ground state is in some doubt; see the notes after the results.", "values": {"surface_energy_J_per_m2": 1.94, "work_function_eV": 3.94, "tensile_surface_stress_averaged_over_directions_N_per_m": 1.7, "outer_atoms_move_out_from_slab_middle_A": {"Ge": -0.21}, "moment_within_spheres_of_topmost_atoms_μB": {"Ti": 0.88}, "their_moment_within_spheres_in_the_crystal_μB": {"Ti": 0.41}}, "structure": {"cell": {"a": 3.934, "b": 13.188, "c": 3.83}, "sites": [["Ti", "2a", 0, 0, 0], ["Ti", "4i", 0, 0.3382, 0], ["Ti", "4j", 0, 0.168, 0.5], ["Ge", "2c", 0.5, 0, 0.5]], "relaxed_in": "r²SCAN", "starting_structure": "a calculated one from the Alexandria database", "slab": {"atoms": 36, "thickness_A": 11.3, "surface_cell": {"a": 7.88, "b": 7.87, "gamma": 58.2}}}, "ground_state": {"method": "r²SCAN", "program": "dft", "energy_above_hull_meV_per_atom": 67, "magnetic_order": "antiferromagnetic"}, "notes_on_the_results": {"notes": ["Another cut of this face gives 1.9 J/m², as the mean of its two sides.", "The remaining notes are on the crystal's structure and ground state.", "Only some starts reach its moments, and DFT often gives such a metal moments that the real one lacks, so this one's may not be real."]}, "run_times": {"this_property": ["The learned potential PET-OMat, first guess at the structure, which DFT may not use (6 atoms): 8 s on 4 vCPUs (Intel Xeon).", "The learned potential PET-OMat, screening and relaxations of candidate slabs, 3 runs (at most 96 atoms): from 38 s (1 face) to 2.3 min (13 faces) on 16 vCPUs, summing to 3.6 min.", "r²SCAN relaxation in a fixed cell (12 atoms, 100 k-points, spin-polarised, cell with vacuum, 4 steps): 3.8 min on 4 vCPUs (Intel Xeon Platinum 8375C).", "r²SCAN relaxation in a fixed cell, 3 runs (spin-polarised, cell with vacuum): from 1.9 min (18 atoms, 60 k-points, 7 steps) to 3.8 min (36 atoms, 25 k-points, 7 steps) on 16 vCPUs (AMD EPYC), summing to 8.5 min.", "r²SCAN single point, 3 runs (spin-polarised): from 96 s (6 atoms, 2,100 k-points) to 6.3 min (12 atoms, 210 k-points, cell with vacuum) on 4 vCPUs, summing to 9.9 min.", "r²SCAN single point, 5 runs (spin-polarised): from 52 s (6 atoms, 2,160 k-points) to 4.2 min (36 atoms, 64 k-points, cell with vacuum) on 16 vCPUs (AMD EPYC), summing to 12 min.", "Together these used 7.2 vCPU-hours.", "These runs were for 4 cuts of its faces together."]}}